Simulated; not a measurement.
{"formula": "Rb2HgSnTe4", "space_group": "I-42m", "property": "surface energy and band edges", "of": {"face": "(1 1 0)", "termination": "half a plane of Rb, with Te at 0.96 Å beneath it as cut"}, "method": {"name": "r²SCAN+rVV10 on a slab, with HSE06 for the band edges that are marked so", "program": "dft", "known_error": "In our tests on ten faces, ionisation energies were on average 0.4 eV off in HSE06 and 0.8 in r²SCAN, and up to 1.1 and 1.7 too low (MgO), and seven faces' affinities 0.3 and 0.4 eV off on average, and up to 0.9 and 1.2; the surface energy is untested."}, "notes": ["The cut leaves half of one plane on each side, and a face that ends in a whole plane can have very different values.", "The cut breaks 17.4 Rb–Te (3.70 to 3.79 Å) bonds per nm², for the two new faces together.", "The slab is bare and stoichiometric. A learned potential (PET-OMat) chose its cut and starting positions, from which r²SCAN+rVV10 relaxed it, with its middle held. A reconstruction may have been missed.", "The remaining notes are on the crystal's structure and ground state.", "Without spin–orbit coupling, a narrow gap in r²SCAN+rVV10 of a compound of Sb, Te, Hg or Tl can be too wide as well as too narrow.", "With spin–orbit coupling a gap in r²SCAN+rVV10 is usually too narrow, so it needn't be nearer the real one than the gap without."], "values": {"surface_energy_J_per_m2": 0.3, "ionisation_energy_eV": 3.42, "electron_affinity_eV": 2.62, "ionisation_energy_hse06_eV": 3.66, "electron_affinity_hse06_eV": 2.43, "gap_at_face_eV": 0.8, "tensile_surface_stress_averaged_over_directions_N_per_m": 0.1, "outer_atoms_move_out_from_slab_middle_A": {"Rb": -0.28}}, "structure": {"cell": {"a": 8.789, "c": 7.418}, "sites": [["Rb", "4c", 0, 0.5, 0], ["Hg", "2a", 0, 0, 0], ["Sn", "2b", 0, 0, 0.5], ["Te", "8i", 0.1726, 0.1726, 0.2615]], "relaxed_in": "r²SCAN+rVV10", "starting_structure": "a measured one from the Crystallography Open Database", "slab": {"atoms": 32, "thickness_A": 24.9, "surface_cell": {"a": 7.24, "b": 7.24, "gamma": 118.3}}}, "ground_state": {"method": "r²SCAN+rVV10", "program": "dft", "energy_above_hull_meV_per_atom": 0, "magnetic_order": "none"}, "notes_on_the_results": {"notes": ["The values leave out spin–orbit coupling, which takes the crystal's gap from 0.80 to 0.59 eV, and can move both band edges."]}, "run_times": {"this_property": ["The learned potential PET-OMat, first guess at the structure, which DFT may not use (8 atoms): 8 s on 4 vCPUs (Intel Xeon).", "The learned potential PET-OMat, screening and relaxations of candidate slabs, 3 runs (at most 128 atoms): from 41 s (1 face) to 4.8 min (12 faces) on 16 vCPUs, summing to 7.3 min.", "r²SCAN+rVV10 relaxation in a fixed cell, 5 runs (cell with vacuum): from 28 s (40 atoms, 6 k-points, 4 steps) to 3.0 min (64 atoms, 6 k-points, 14 steps) on 16 vCPUs (AMD EPYC), summing to 5.7 min.", "r²SCAN+rVV10 relaxation in a fixed cell (24 atoms, 9 k-points, cell with vacuum, 5 steps): 82 s on 4 vCPUs (AMD EPYC).", "r²SCAN+rVV10 single point, 8 runs: from 6 s (8 atoms, 54 k-points) to 51 s (16 atoms, 72 k-points) on 4 vCPUs, summing to 3.7 min.", "r²SCAN+rVV10 single point, 8 runs: from 23 s (32 atoms, 9 k-points, cell with vacuum) to 2.4 min (32 atoms, 64 k-points, cell with vacuum) on 16 vCPUs (AMD EPYC), summing to 7.6 min.", "r²SCAN+rVV10 single point with band energies, 3 runs (cell with vacuum): from 47 s (40 atoms, 9 k-points, bands at 16 k-points) to 3.2 min (64 atoms, 12 k-points, bands at 14 k-points) on 16 vCPUs (AMD EPYC), summing to 4.8 min.", "r²SCAN+rVV10 single point with band energies, 2 runs (8 atoms, bands at 1 k-point): 8 s (3×3×3 k-mesh) and 11 s (45 k-points) on 4 vCPUs (AMD EPYC).", "HSE06 single point with band energies (8 atoms, 45 k-points, bands at 5 k-points): 24 s on 16 vCPUs (AMD EPYC).", "HSE06 single point, 3 runs (4 k-points, cell with vacuum): from 42 s (24 atoms) to 3.3 min (48 atoms) on 16 vCPUs (AMD EPYC), summing to 5.0 min.", "Together these used 8.6 vCPU-hours.", "These runs were for 4 cuts of its faces together."]}}